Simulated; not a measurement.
{"formula": "FeB2", "space_group": "Pnma", "property": "electronic permittivity and Born charges", "method": {"name": "HSE06 perturbation theory, with the ions held, on the structure from r²SCAN", "program": "dft", "known_error": "In our tests of HSE06 on 19 crystals without moments, the electronic permittivity was typically 2% from the measured one, and at worst 35% too low."}, "notes": ["The indices and the reflectance, at normal incidence, hold well below the gap and above the vibrations, and the polarisability is by Clausius and Mossotti's relation. A single permittivity is a mean over directions, and the single index and the reflectance follow from the mean electronic permittivity. The principal indices are listed lowest first, and the birefringence is their spread.", "Tensors have x along a and y in the plane of a and b, and a Born tensor is that of the atom at its site's listed position, with a row for each direction of the field.", "The structure's stability wasn't tested in HSE06.", "The remaining notes are on the crystal's structure and ground state.", "r²SCAN puts the magnetic metals Cr, Fe and Co too low in energy beside many of their compounds, so one that has been made can seem unstable, most of all where that element is among its competing phases.", "In an intermetallic compound, boride, carbide or silicide of a transition metal, the gap in r²SCAN can be too wide as well as too narrow."], "caution": "Some of these results are doubtful; see the notes after them.", "structure": {"cell": {"a": 4.788, "b": 4.775, "c": 3.714}, "sites": [["Fe", "4c", 0.0194, 0.25, 0.1248], ["B", "8d", 0.1615, 0.0687, 0.607]], "relaxed_in": "r²SCAN", "starting_structure": "a calculated one from the Materials Project"}, "values": {"electronic_permittivity": 30.1, "refractive_index": 5.48, "principal_refractive_indices": [4.84, 4.931, 6.518], "birefringence": 1.678, "reflectance_below_the_gap": 0.478, "electronic_polarisability_Å3_per_formula_unit": 4.59, "electronic_permittivity_tensor": [[24.3, 0, 0], [0, 23.4, 0], [0, 0, 42.5]], "born_charges_e": [{"site": "Fe", "mean": -6.3, "tensor": [[-5.85, 0, 0.26], [0, -5.44, 0], [-1.69, 0, -7.61]]}, {"site": "B", "mean": 3.15, "tensor": [[2.93, -0.56, -0.12], [-0.19, 2.72, -0.59], [-0.81, -0.08, 3.81]]}]}, "ground_state": {"method": "r²SCAN", "program": "dft", "energy_above_hull_meV_per_atom": 40, "magnetic_order": "none"}, "notes_on_the_results": {"notes": ["Where the gap without exact exchange is narrow or closed, as it is here, HSE06's electronic permittivity can be far off."]}, "run_times": {"this_property": ["HSE06 single point (12 atoms, 96 k-points): 11 s on 16 vCPUs (AMD EPYC).", "HSE06 DFPT permittivity and Born charges with their ground state (12 atoms, 96 k-points, further k-points of its own for the field's response): 47 s on 16 vCPUs (AMD EPYC).", "Together these used 15 vCPU-minutes."]}}